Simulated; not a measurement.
{"formula": "Zr2CrPd", "space_group": "P4/mmm", "property": "magnetic ordering temperature, exchange couplings and magnons", "method": {"name": "r²SCAN linear response, with a classical Monte Carlo", "program": "The DFT code and UppASD 6.0.2"}, "notes": ["The spins are turned slightly, with all the electrons free to relax, and the energy is mapped on E = −Σ J e·e over pairs of unit vectors, so a positive J favours parallel spins.", "The Curie–Weiss temperature is much rougher than an ordering temperature, and can have the wrong sign where couplings compete.", "A coupling's neighbours are the number of such pairs that an atom of its first site has, on average.", "The remaining notes are on the crystal's structure and ground state.", "r²SCAN puts the magnetic metals Cr, Fe and Co too low in energy beside many of their compounds, so one that has been made can seem unstable, most of all where that element is among its competing phases.", "r²SCAN can give a metal moments that are too large, or that the real one lacks, and can choose the wrong order."], "structure": {"cell": {"a": 3.232, "c": 6.952}, "sites": [["Zr", "2g", 0, 0, 0.2431], ["Cr", "1c", 0.5, 0.5, 0], ["Pd", "1d", 0.5, 0.5, 0.5]], "relaxed_in": "r²SCAN", "starting_structure": "a calculated one from the Alexandria database"}, "values": {"curie_temperature_K": 656, "mean_field_temperature_K": 921, "curie_weiss_temperature_K": 921, "model_keeps_the_order": true, "magnon_bandwidth_meV": 667, "spin_wave_stiffness_meV_Å2": 1160, "exchange_stiffness_pJ_per_m": 7.9, "mean_spins_with_what_they_induce_μB": {"Cr": 1.23}, "chief_couplings": [{"pair": "Cr–Cr", "distance_Å": 3.23, "neighbours": 4, "J_meV": 43.2}, {"pair": "Cr–Cr", "distance_Å": 4.57, "neighbours": 4, "J_meV": 9.7}, {"pair": "Cr–Cr", "distance_Å": 6.95, "neighbours": 2, "J_meV": 7.1}, {"pair": "Cr–Cr", "distance_Å": 8.32, "neighbours": 8, "J_meV": 1.3}]}, "ground_state": {"method": "r²SCAN", "program": "dft", "energy_above_hull_meV_per_atom": 118, "magnetic_order": "ferromagnetic"}, "notes_on_the_results": {"notes": ["In this calculation it is a metal. The moment on Zr (0.44 μB) counts as induced, and not as a spin. Induced moments are by Hirshfeld's partitioning.", "All of one atom's couplings add up to: Cr +238 meV. The model fades them out between 12 and 24 Å, and each sum is of the faded ones, though the chief couplings are given whole.", "In the model this order is stable against every small turn, so no spiral, canting or other order lies lower.", "The magnons are from linear spin-wave theory without anisotropy. Their stiffness is the geometric mean of three principal values that run from 960 to 1300 meV Å². The higher magnons would be broadened by the electrons' spin flips.", "The response is on a k-mesh of 1,575 points, with a smearing of 0.1 eV.", "A metal's distant couplings converge slowly. In our test on 142 metals of up to 16 atoms, by the force theorem, a k-mesh 1.5 times as fine, with the couplings faded out by 36 Å, changed the mean-field temperature by a median 1%. It changed those stiffnesses and magnon speeds that we would give as values by a median 3%, and one in ten by over 14%, and it reversed the order's stability against small turns in 9 of the metals."]}, "run_times": {"this_property": ["r²SCAN single point (4 atoms, 196 k-points, spin-polarised, light settings): 6 s on 4 vCPUs (AMD EPYC).", "r²SCAN single point with exchange couplings (4 atoms, 1,575 k-points, spin-polarised): 4.7 min on 4 vCPUs (Intel Xeon).", "UppASD, classical Heisenberg Monte Carlo temperature scan with the model's ground state and spin waves (1 spin and 407 couplings per cell, supercells of some thousands of spins): 6.8 min on 2 vCPUs (AMD EPYC).", "Together these used 33 vCPU-minutes."]}}